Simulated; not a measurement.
{"formula": "Ge2ON2", "space_group": "Cmc2_1", "property": "point defect", "of": {"defect": "Ni on Ge's site"}, "method": {"name": "r²SCAN supercell at one k-point, searched from several starting structures in PBEsol, corrected for its size, and set against HSE06's band edges", "program": "VASP 6.6.1, with our DFT code for the band edges and the permittivity, and pydefect 0.10.1 for the correction", "known_error": "Twenty-nine levels of Ti to Cu, nearly all in tetrahedral semiconductors, were 0.2 eV from measured ones on average, but both in gaps of over 3.5 eV were 0.8 too high; formation energies were 0.5 eV off for Schottky and Frenkel pairs, nearly all in halides, and a like calculation of neutral oxygen vacancies was 0.8 eV off."}, "notes": ["Charges from +2 to −4 were calculated, in a supercell of 60 atoms whose images lie 9.8 Å apart. There, at one mean-value k-point, away from Γ, VASP relaxed 39 defect structures with PBEsol, and then, with r²SCAN, the best at each charge that the defect held. A relaxation stops, often at its first step in the second functional, once it is predicted to gain under 4 meV more in the first or 8 meV in the second, and that gain is counted. One that runs out of steps may have up to 50 meV left. The size correction (after Kumagai and Oba) uses a static permittivity of 6.6 to 7.6 by axis.", "Where Ni has a partly filled d or f shell, its levels are less sure, since r²SCAN misplaces such a shell.", "The remaining notes are on the crystal's structure and ground state.", "The gap in r²SCAN is typically 20 to 30% too narrow, by our tests."], "caution": "Some of these results are doubtful; see the notes after them.", "values": {"host_band_gap_eV": 4.43, "stable_charges": [1, 0, -1, -2], "transition_levels": [{"charges": "+1/0", "above_valence_band_eV": 0.82, "below_conduction_band_eV": 3.61}, {"charges": "0/-1", "above_valence_band_eV": 1.66, "below_conduction_band_eV": 2.78}, {"charges": "-1/-2", "above_valence_band_eV": 3.6, "below_conduction_band_eV": 0.83}], "formation_energy_with_fermi_level_at_valence_band_top_eV": {"+2": 3.83, "+1": 3.74, "0": 4.56, "-1": 6.21, "-2": 9.82}, "formation_energy_with_fermi_level_in_mid_gap_eV": 4.0, "growth_for_these_energies": {"chemical_potentials_from_elements_at_0_K_eV": {"Ni": -0.53, "Ge": 0.0}, "in_equilibrium_with": ["elemental Ge", "solid Ge₃N₄ from the Materials Project", "solid NiGe from the Materials Project"]}, "unpaired_electrons": {"+1": 5, "0": 4, "-1": 3, "-2": 2}, "capture_of_a_carrier": {"charge_before": 0, "captures": "electron", "zero_phonon_line_eV": 2.78, "relaxation_energy_eV": 0.53, "mean_phonon_energy_meV": 76, "huang_rhys_factor": 7.0, "classical_barrier_to_nonradiative_capture_eV": 2.39, "emission_peak_if_radiative_eV": 2.25, "emission_width_at_300_K_eV": 0.5}}, "structure": {"cell": {"a": 9.33, "b": 5.775, "c": 5.124}, "sites": [["Ge", "8b", 0.1751, 0.1542, 0], ["O", "4a", 0, 0.2404, 0.0817], ["N", "8b", 0.2083, 0.1283, 0.6508]], "relaxed_in": "r²SCAN", "starting_structure": "a measured one from the Crystallography Open Database"}, "ground_state": {"method": "r²SCAN", "program": "our DFT code", "energy_above_hull_meV_per_atom": 4, "magnetic_order": "none"}, "notes_on_the_results": {"notes": ["Aligned by the mean electrostatic potential, HSE06's valence-band top lies 0.64 eV below r²SCAN's, and its conduction-band bottom 0.34 eV above r²SCAN's, whose gap is 3.45 eV with the supercell's settings. Unless it is said below, a deep level stays put while those edges move, so its depth changes by that edge's shift.", "At a charge of −2, with two unpaired electrons and 85% of the atoms' spin on one Ni, it has 1 O at 1.89 Å and 3 N at 1.92 to 1.96 Å, where Ge had 1 O at 1.76 Å and 3 N at 1.83 Å. At a charge of −1, with three unpaired electrons and 68% of the atoms' spin on one Ni, it has 1 O at 1.80 Å and 3 N at 1.89 Å, where Ge had 1 O at 1.76 Å and 3 N at 1.83 Å. At a charge of 0, with four unpaired electrons and 55% of the atoms' spin on one Ni, it has 1 O at 1.79 Å and 3 N at 1.85 Å, where Ge had 1 O at 1.76 Å and 3 N at 1.83 Å. At a charge of +1, with five unpaired electrons and 45% of the atoms' spin on one Ni, it has 1 O at 1.77 Å and 3 N at 1.83 to 1.87 Å, where Ge had 1 O at 1.76 Å and 3 N at 1.83 Å.", "By these energies the crystal can't form from N₂ and O₂ at 1000 K and 1 bar (−1.03 eV for N and −1.10 eV for O), so, of the growths that its competing phases allow, the one that needs the least of those gases is taken, whether or not it is the best. These energies put the crystal 4 meV per atom above its competing phases of other formulas, which is within the functional's error, so it is taken as level with them, which narrows the chemical potentials' range or fixes them.", "At a charge of 0 the defect can capture an electron from the conduction-band bottom, which frees 2.78 eV. The atoms then move, by 1.4 amu^½ Å in mass-weighted distance, and give 0.53 eV to phonons, so the emission peaks at 2.25 eV. Of that relaxation, 0.24 eV is the correction for the cell's size, mostly for the ions' polarisation beyond it. The motion and its forces are only those within the cell. By the forces that set off that motion, the phonons' mean energy is 76 meV, and so the Huang–Rhys factor is 7.0. That makes the band 0.47 eV wide at half its height in the cold, and 0.50 eV at 300 K. The two states' parabolas cross 2.4 eV up, which is the classical barrier to capture without light. Any error in HSE06's gap passes into these energies. Stiff modes rule the phonons' mean energy, so the Huang–Rhys factor is a lower bound. This isn't the light of a transition within Ni's own d or f shells, which wasn't calculated. In our tests in GaN, this method's emission peaks were 0.15 to 0.9 eV too low.", "With the Fermi level at the valence-band top, the formation energy is 15.31 eV at a charge of −3 and 20.28 eV at −4. By these runs those charges are never stable, and in a larger cell the defect may not keep them.", "Only the nearest neighbours are listed, so longer bonds may be left out. HSE06 often makes so wide a gap too narrow, by a few tenths of an eV or, in the widest, by over 2 eV, so levels may lie further from one edge or both than is given, and one just inside the true gap may be missed. The edges' error also passes into the formation energies of charged states, and of those with a shallow or localised carrier.", "The remaining notes are on the crystal's structure and ground state.", "Only estimates put some other structures of this formula higher, so one may still be lower. They rest partly on a stored DFT result in VASP's r²SCAN, shifted by a fit to the scale of our DFT code's r²SCAN, and partly on structures that a learned potential relaxed, and DFT didn't."]}, "run_times": {"this_property": ["Our DFT code, r²SCAN single point (10 atoms, 72 k-points): 11 s on 4 vCPUs (AMD EPYC).", "Our DFT code, HSE06 single point with band energies (10 atoms, 48 k-points, bands at 2 k-points): 41 s on 16 vCPUs (AMD EPYC).", "Our DFT code, r²SCAN single point with band energies (10 atoms, 180 k-points, bands at 4 k-points): 15 s on 4 vCPUs (AMD EPYC).", "Our DFT code, r²SCAN DFPT Γ-point phonons, permittivity and Born charges with their ground state (10 atoms, 72 k-points, further k-points of its own for the field's response): 11 s on 16 vCPUs (AMD EPYC).", "pydefect, finite-size charge corrections, 45 runs: 2 to 4 s each on 4 vCPUs, summing to 98 s.", "Its runs, timed or not, include those on the perfect crystal, and any on an element, but not those behind its hull of competing phases."]}}